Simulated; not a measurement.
{"formula": "Y2Co3Ru", "space_group": "P6_3/mmc", "property": "orbital make-up of the electronic states", "method": {"name": "r²SCAN, with Löwdin's projections of the states", "program": "our DFT code", "known_error": "In our tests on 61 crystals, our DFT code and VASP agreed within 0.05 eV on a centre and 1 point on a share nine times in ten, but another choice of orbitals often changes a share by 10 to 60% of itself, and typically moves a centre by 0.1 eV, or by 0.3 for an early metal's d and 0.7 for a metal's p."}, "notes": ["Our DFT code projects the states on free atoms' orbitals, made orthogonal by Löwdin's method, and our own script averages over energy, so counts and shares are approximate.", "A shell's centre is the mean energy of the middle 80% of its filled states, over all its element's atoms, and its marks are the means around their 10% and 90% points. Its count includes its share of the bonds, so a formally empty shell has one too.", "Energies are from the Fermi level, and states are counted down to −12 eV, or −17 for Y 4d. A shell may have gaps between its marks, so its centre is a mean and needn't be a level. Weight in a distant band can pull a mark far out, and the centre too.", "Densities of states are of both spins, and are converged to about 5%, except beside narrow peaks and in dips. Those at the Fermi level are averaged over about 0.1 eV, so beside a steep edge they take in its tail.", "The rest of the states lies in shells that aren't named, such as most elements' outer s, or in no orbital, as between the atoms. Most metals' empty p shells aren't projected on, so their neighbours' counts and shares take in part of that weight.", "The d shell of Y is wide enough to take in part of the neighbours' states, so its weight in the filled states and at the Fermi level can be too high.", "The remaining notes are on the crystal's structure and ground state.", "r²SCAN puts the magnetic metals Cr, Fe and Co too low in energy beside many of their compounds, so one that has been made can seem unstable, most of all where that element is among its competing phases.", "r²SCAN can give a metal moments that are too large, or that the real one lacks, and can choose the wrong order."], "caution": "The crystal's structure or ground state is in some doubt; see the notes after the results.", "values": {"filled_shells": {"Y 4d": {"electrons_per_atom": 2.3, "centre_eV": -2.36, "lower_mark_eV": -4.4, "upper_mark_eV": -0.7}, "Co 3d": {"electrons_per_atom": 7.7, "centre_eV": -2.39, "lower_mark_eV": -3.9, "upper_mark_eV": -0.8}, "Ru 4d": {"electrons_per_atom": 7.5, "centre_eV": -2.14, "lower_mark_eV": -3.8, "upper_mark_eV": -0.6}}, "states_at_the_fermi_level_per_eV_per_atom": 0.6, "mean_states_per_eV_per_atom_in_ranges_from_the_fermi_level": {"−1.5 to 0 eV": 1.12, "−0.3 to 0 eV": 0.73, "0 to 0.3 eV": 0.71, "0 to 1.5 eV": 0.88}, "shares_at_the_fermi_level_percent": {"Co 3d": 50, "Ru 4d": 18, "Y 4d": 18, "the rest": 14}, "states_at_the_fermi_level_per_eV_per_atom_of_its_element": {"Y 4d": 0.32, "Co 3d": 0.6, "Ru 4d": 0.65}}, "structure": {"cell": {"a": 4.969, "c": 9.021}, "sites": [["Y", "4f", "1/3", "2/3", 0.0696], ["Co", "6h", 0.8315, 0.663, 0.25], ["Ru", "2a", 0, 0, 0]], "relaxed_in": "r²SCAN", "starting_structure": "a calculated one from the Alexandria database"}, "ground_state": {"method": "r²SCAN", "program": "our DFT code", "energy_above_hull_meV_per_atom": 47, "magnetic_order": "antiferromagnetic"}, "notes_on_the_results": {"notes": ["Within 1.5 eV of the Fermi level the density of states, per eV and atom and averaged over about 0.1 eV, is highest (1.47) at −1.05 eV. Within 1.5 eV of the Fermi level it is lowest (0.51) at −0.10 eV.", "The remaining notes are on the crystal's structure and ground state.", "Another structure of this formula, one from Alexandria in space group R-3m, lies 25 meV per atom below the crystal."]}, "run_times": {"this_property": ["Our DFT code, r²SCAN single point with density of states (12 atoms, 256 k-points, 1,800-point k-mesh for the density of states, spin-polarised): 1.8 min on 16 vCPUs (AMD EPYC)."]}}